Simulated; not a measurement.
{"material": "A free film of polar orthorhombic (Pca2₁) HfO2 with (001) faces, 5 layers of cations thick, at its crystal's own lattice, bare", "series": ["A free film of polar orthorhombic (Pca2₁) HfO2 with (001) faces, at its crystal's own lattice, bare. What changes is the thickness.", "A free film of HfO2 with faces that come from the fluorite cube's {100}, 5 layers of cations thick, at its crystal's own lattice, bare. What changes is the phase and its face.", "A free film of a compound in the phase polar orthorhombic (Pca2₁) with (001) faces, 5 layers of cations thick, at its crystal's own lattice, bare. What changes is the compound."], "method": "Plane-wave PAW DFT in VASP 6.6.1, with static nuclei and a 600 eV cutoff, on a neutral periodic film of Hf10O20 with 14 Å of vacuum and a dipole correction. It was cut from the crystal's r²SCAN+rVV10 structure (indexed on a cell of 5.225, 5.015 and 5.038 Å at 90.0°, 90.0° and 90.0°), with a face of 5.015 × 5.225 Å at 90.0°. Energies are on a 2×2 k-mesh that is shifted off Γ. Levels are on a 2×2 one with Γ, which can miss a band's edge, and so are HSE06's energies, as differences from r²SCAN+rVV10's. One-shot HSE06 is HSE06's energy and levels on r²SCAN+rVV10's orbitals, without self-consistency. There is no vibrational energy, substrate or electrode. The learned potential PET-MAD, with an electrostatic term of ours, relaxed 429 arrangements of a face on 1 cut between the layers of cations, with the inside held, and then 47 whole films. It also relaxed 2 starts made from the forms that like films take at another thickness or strain, in a smaller cell or in a like compound. With steps from PET-MAD, r²SCAN+rVV10 relaxed 8 structures, and this is the lowest. The others ended +0.12, +1.14, +1.16, +1.31, +1.64, +1.64 and +1.64 eV from it. One that only DFT keeps may have little or no barrier against leaving its phase. No larger cell was searched, and no other phase unless this film or a like one fell into it. Every atom was free, with no symmetry. The other functionals' values are single points on that structure and on its crystal's. By our own marks, a film keeps its phase if at most a twentieth of its middle layers' bonds break, as few are new, and as vectors they lie within 0.35 Å of the crystal's on average. A bond that moves by over 1.2 Å counts as broken.", "known_errors": ["r²SCAN+rVV10's bare surface energies, as means over Wulff shapes, against 17 measured on oxides, nearly all by calorimetry on powders: 28% off on average (our mark is 25%), and 7 are too large in size; the changes between them are 79% off (mark 50%), and 37 of 49 go the right way. This missed our marks. The measurements disagree too: monoclinic ZrO2 has 3.45 J/m² by its heat of solution (Radha et al., 2009), and 1.93 by that of adsorbing water (Drazin and Castro, 2015).", "r²SCAN+rVV10's shifts of the outer atoms, against 18 from diffraction on TiO2, Al2O3, MgO and ZnO: 64% off on average (our mark is 40%), and 12 are too large in size; 16 of 18 have the right sign. This missed our marks.", "The crystals' ionisation energies in HSE06, one-shot or self-consistent, against 9 from photoemission on oxides and GaN: 7% off on average (our mark is 10%), and 3 are too large in size; the changes between them are 71% off (mark 50%), and 24 of 27 go the right way. This missed our marks.", "A search with twice the effort, from another seed, found a lower form, by over 0.02 J/m², in 0 of 40 bare films that keep their phase. The largest gain was 0.00 J/m², or 0% of their mean surface energy.", "The records give the forms so found, but a film with no such start may have missed as much.", "In PBEsol, Quantum ESPRESSO's energies for each area differ from VASP's by 1.1% on average, in 82 of our bare films.", "On average over the 348 of our bare HfO2 films that had both, one-shot HSE06 differs from self-consistent HSE06 by 0.3% in the energy for each area, +0.05 eV (+0.6%) in the ionisation energy and +0.13 eV (+2.5%) in the gap.", "Another code, our DFT code, with its own PAW files, puts the polar, antipolar and tetragonal crystals' r²SCAN+rVV10 energies over the monoclinic's within 2.1 meV per cation of VASP's, and within 3.5%."], "doubts": ["Some of these results are doubtful; see the notes after them."], "thickness_at_the_crystal's_density_nm": 1.26, "r²SCAN+rVV10_phase": "Of the 28 bonds that its middle has as cut, it has broken 5, and it has made 3 new. As vectors they lie 0.75 Å from the crystal's. The coordination there is 6.2. So it has left its phase, as it was cut. Of the compound's crystals that we calculated, each turned and strained to fit, the nearest to its middle is tetragonal (P4₂/nmc), with the atoms a root-mean-square 0.28 Å off, and the next is monoclinic (P2₁/c), at 0.29 Å. That is no close fit.", "energies": {"about": "The film's energy over that of its crystal, for the area of its two faces, so it's their mean.", "excess_energy_J_per_m2": {"r²SCAN+rVV10": 2.027, "r²SCAN": 1.705, "PBEsol": 1.645, "LDA": 1.984, "one-shot HSE06": 1.507, "HSE06": 1.499, "spread_as_percent_of_the_main_value": 26}, "the_compound's_usual_phase": "monoclinic (P2₁/c)", "the_film's_energy_over_that_phase's_crystal_meV_per_cation": {"r²SCAN+rVV10": 707.6, "r²SCAN": 619.3, "PBEsol": 598.1, "LDA": 697.6, "one-shot HSE06": 564.6, "HSE06": 562.8}, "its_own_crystal's_part_of_that_meV_per_cation": {"r²SCAN+rVV10": 44.8, "r²SCAN": 61.7, "PBEsol": 60.0, "LDA": 48.6, "one-shot HSE06": 71.9, "HSE06": 72.4}}, "r²SCAN+rVV10_stress": {"about": "The film's stress beyond its crystal's, as the mean of its two faces. It's positive where a face would shrink, and x is along the cell's first axis.", "excess_stress_N_per_m": {"xx": 0.32, "yy": 5.28, "xy": 0.91}}, "r²SCAN+rVV10_polarisation": {"the_crystal's_bound_charge_by_formal_charges": "0.91 e on each face of the cell (56 μC/cm²), positive on the bottom"}, "levels_eV": {"the_top's_vacuum_over_the_bottom's": {"r²SCAN+rVV10": 0.02, "r²SCAN": 0.02, "PBEsol": 0.02, "LDA": 0.02, "HSE06": 0.03}, "about_the_edges": "Against the vacuum beside each face. The film's own edges are its last filled and first empty levels, wherever in the film they lie.", "the_film's_own_edges": {"r²SCAN+rVV10": {"top": {"ionisation_energy": 7.48, "electron_affinity": 3.3}, "bottom": {"ionisation_energy": 7.45, "electron_affinity": 3.27}, "gap": 4.18}, "one-shot HSE06": {"top": {"ionisation_energy": 8.25, "electron_affinity": 2.85}, "bottom": {"ionisation_energy": 8.23, "electron_affinity": 2.82}, "gap": 5.41}, "HSE06": {"top": {"ionisation_energy": 8.2, "electron_affinity": 2.92}, "bottom": {"ionisation_energy": 8.17, "electron_affinity": 2.89}, "gap": 5.28}}}, "r²SCAN+rVV10_structure": {"about": "Coordinations are Hoppe's effective ones, with their weighted bond lengths. An anion's charge is Bader's, with its hydrogens'. A face's anions are those down to 1.2 Å under its outer layer of cations.", "space_group_within_0.05_A": "P1", "its_cut_leaves_two_like_faces": false, "the_crystal": {"coordination": 6.8, "bond_A": 2.131, "bader_charge_e": 2.66, "anions": ["4 O on 3 cations at 2.10 Å, -1.32 e", "4 O on 4 cations at 2.17 Å, -1.34 e"]}, "layers_of_cations_from_the_top": {"coordination": [4.8, 5.8, 6.2, 6.1, 4.8], "bond_A": [2.033, 2.085, 2.112, 2.105, 2.048], "bader_charge_e": [2.58, 2.63, 2.65, 2.65, 2.59]}, "spacings_between_them_A": [2.732, 2.626, 2.649, 2.65], "their_changes_from_the_crystal's_percent": [8.4, 4.2, 5.2, 5.2], "each_face's_anions_and_any_foreign_ones_inside": {"top": ["2 O on 2 cations at 2.01 Å, -1.27 e", "2 O on 3 cations at 2.08 Å, -1.31 e"], "bottom": ["2 O on 2 cations at 2.02 Å, -1.27 e", "1 O on 3 cations at 2.05 Å, -1.29 e", "1 O on 4 cations at 2.24 Å, -1.35 e"]}, "cell_A": [[5.015, 0.0, 0.0], [0.0, 5.225, 0.0], [0.0, 0.0, 26.5]], "fractional_positions": {"O": "0.1150 0.2320 0.7368; 0.6084 0.7370 0.7342; 0.5848 0.2710 0.6704; 0.0804 0.7651 0.6704; 0.0468 0.3230 0.6358; 0.5312 0.8259 0.6300; 0.0000 0.8773 0.5701; 0.4659 0.3081 0.5603; 0.9645 0.3565 0.5401; 0.4422 0.7773 0.5298; 0.9382 0.8180 0.4725; 0.4744 0.2234 0.4596; 0.9747 0.2856 0.4409; 0.5101 0.6899 0.4276; 0.0125 0.7365 0.3725; 0.4801 0.1522 0.3614; 0.9752 0.1977 0.3380; 0.4415 0.6184 0.3273; 0.9347 0.6558 0.2706; 0.4416 0.1236 0.2632", "Hf": "0.8760 0.4802 0.7037; 0.3666 0.9808 0.7011; 0.7492 0.1268 0.6018; 0.2445 0.6084 0.5968; 0.1866 0.0682 0.5066; 0.6821 0.5255 0.4939; 0.7644 0.9853 0.4067; 0.2612 0.4399 0.3939; 0.1903 0.8942 0.3042; 0.6854 0.3707 0.2964"}}, "notes_on_the_results": {"doubts": ["This film has left the phase that it was cut from, so its values are those of what it became, and its energy for each area isn't that phase's surface energy. "]}, "run_times": ["a crystal's r²SCAN+rVV10 relaxation in VASP, with steps from PET-MAD, 6 runs (12 atoms): 264 to 519 s each on 8 vCPUs (AMD EPYC).", "a search of the faces with the learned potential PET-MAD, 2 runs (30 atoms): 548 to 748 s each on 16 vCPUs (AMD EPYC, Intel Xeon).", "a film's r²SCAN+rVV10 relaxation in VASP, with steps from PET-MAD, 12 runs (30 atoms): 317 to 2,607 s each on 16 vCPUs (AMD EPYC, Intel Xeon).", "relaxations with the learned potential PET-MAD (30 atoms): 66 s on 8 vCPUs (AMD EPYC).", "a film's single points in VASP, in r²SCAN+rVV10, r²SCAN, PBEsol and the LDA, with Bader's charges by critic2 (30 atoms): 282 s on 16 vCPUs (Intel Xeon).", "a film's one-shot HSE06 single point in VASP, after one in r²SCAN+rVV10 (30 atoms): 309 s on 16 vCPUs (AMD EPYC).", "a film's HSE06 single point in VASP, after one in r²SCAN+rVV10 (30 atoms): 1,853 s on 16 vCPUs (AMD EPYC).", "a crystal's single points in VASP, in r²SCAN+rVV10, r²SCAN, PBEsol and the LDA, with Bader's charges by critic2, 2 runs (12 atoms): 144 to 257 s each on 8 vCPUs (AMD EPYC).", "a crystal's one-shot HSE06 single point in VASP, after one in r²SCAN+rVV10, 3 runs (12 atoms): 109 to 135 s each on 8 vCPUs (AMD EPYC).", "a crystal's HSE06 single point in VASP, after one in r²SCAN+rVV10 (12 atoms): 427 s on 16 vCPUs (AMD EPYC).", "a crystal's HSE06 single point in VASP, after one in r²SCAN+rVV10, 2 runs (12 atoms): 583 to 599 s each on 32 vCPUs (AMD EPYC).", "a crystal's r²SCAN+rVV10 relaxation in VASP, with steps from PET-MAD, 3 runs (12 to 24 atoms): 415 to 482 s each on 16 vCPUs (AMD EPYC).", "a crystal's single points in VASP, in r²SCAN+rVV10, r²SCAN, PBEsol and the LDA, with Bader's charges by critic2 (12 atoms): 176 s on 16 vCPUs (AMD EPYC)."]}